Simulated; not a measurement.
{"formula": "LiI", "space_group": "Fm-3m", "property": "the elastic constants, and the bulk, shear and Young's moduli", "method": {"name": "small strains, starting from the crystal as relaxed in vdW-DF2", "program": "VASP 6.6.1", "run_in": "vdW-DF2", "as_run": ["VASP strained the relaxed crystal, in vdW-DF2."], "in_general": "The cell is strained slightly along each independent direction, its atoms are relaxed, and the elastic constants are read from the stresses, in the ground state's own method and magnetic order. The moduli are Hill's means for a dense polycrystal at 0 K. They say how a perfect crystal gives at first, and nothing of when it yields or breaks. Our DFT code, VASP or ABINIT gives the forces and stresses, and our own scripts fit the constants to them. Outside our DFT code they also relax the atoms, and they correct VASP's stress for its cutoff."}, "notes": ["VASP strained the relaxed crystal, in vdW-DF2."], "structure": {"cell": {"a": 6.158}, "sites": [["Li", "4a", 0, 0, 0], ["I", "4b", 0.5, 0.5, 0.5]], "relaxed_in": "vdW-DF2", "starting_structure": "a measured one from the Crystallography Open Database"}, "values": {"bulk_modulus_in_GPa": 19, "shear_modulus_in_GPa": 10, "Young's_modulus_in_GPa": 27}, "notes_on_the_results": {"notes": ["Elastic constants in GPa (atoms relaxed under strains of about 1%): C₁₁ = 28.0, C₁₂ = 14.9, C₄₄ = 14.3.", "A polycrystal, by Hill's mean: bulk modulus 19.2 GPa, shear modulus 10.5 GPa, Young's modulus 26.6 GPa, Poisson's ratio 0.27."]}, "run_times": {"this_calculation": ["The learned potential PET-OMat, finite-difference Hessian to precondition DFT's relaxation, 2 runs (2 atoms): 1 s each on 4 vCPUs (AMD EPYC).", "VASP, vdW-DF2 relaxation in a fixed cell for the elastic constants, 2 runs (2 atoms, 7×7×7 k-mesh, 1 step): 13 to 18 s each on 16 vCPUs.", "Together these used 8.4 vCPU-minutes."]}}